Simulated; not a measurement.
{"formula": "CuGaSe2", "space_group": "I-42d", "property": "relaxed structure and formation energy", "method": {"name": "r²SCAN", "program": "dft", "known_error": "On compounds other than oxides and halides in our tests, it missed measured formation enthalpies by 0.06 eV per atom and volumes by 1.6% on average. Its competing phases and elements may have used one too. Put on one zero, their energies agreed within 0.13 meV per atom in nine of ten, but about one magnetic run in fifty ended in another state."}, "notes": ["A learned potential took the relaxation's first steps, and DFT finished it. No distortion of lower symmetry was looked for, except any that an order of spins or orbitals brings, so the crystal may be unstable against one.", "The hull is built from a list of measured and predicted phases of these elements, in the same method. Most of those were relaxed by a learned potential and then loosely by DFT, which in a few left the potential's cell as it was.", "In our tests the cohesive energies of 22 transition metals missed by 0.4 eV per atom on average, and a compound carries its elements' errors in proportion.", "The formation energy is relative to fcc Cu, α-Ga and trigonal Se.", "r²SCAN puts Cu's and Ag's filled d levels too high, so such a compound's gap is typically 0.6 to 1.1 eV too narrow, and can close."], "caution": "Some of these results are doubtful; see the notes after them.", "values": {"formation_energy_eV_per_atom": -0.575, "energy_above_hull_meV_per_atom": 0, "cohesive_energy_eV_per_atom": 3.52, "band_gap_eV": 0.57, "gap_is_direct": true, "least_direct_gap_eV": 0.57, "density_g_per_cm3": 5.54, "volume_Å3_per_atom": 21.81, "magnetic_order": "none", "dimensions_of_bonding": 3, "is_polar": false, "nearest_neighbours_Å": {"Cu–Se": 2.41, "Ga–Se": 2.43}, "neighbours": {"Cu": "4 Se at 2.41 Å [CuSe₄ tetrahedron]", "Ga": "4 Se at 2.43 Å [GaSe₄ tetrahedron]", "Se": "2 Cu at 2.41 Å and 2 Ga at 2.43 Å"}, "shortest_distances_of_other_pairs_Å": {"Cu–Cu": 3.94, "Cu–Ga": 3.94, "Ga–Ga": 3.94}, "lowest_mixture_of_other_formulas": [{"formula": "Cu3Ga4Se8", "space_group": "P-4", "share_of_atoms": 0.938, "formation_energy_eV_per_atom": -0.569, "structure_is_by_analogy": true}, {"formula": "Cu", "share_of_atoms": 0.062}], "energy_above_that_mixture_meV_per_atom": -42}, "measured": ["Measured at 293 K: a = 5.619 Å and c = 11.026 Å (Souilah et al., Journal of Solid State Chemistry, 2010; COD 1563485). The relaxed volume is 0.3% larger. In the measured cell, the relaxed fractional coordinates put every atom within 0.03 Å of its measured place.", "The measured band gap is 1.73 eV, as the energy of the free exciton, at 5 K, by reflectance, on a single crystal, taken here to be of the form with space group I-42d (Luckert et al., Applied Physics Letters, 2010).", "The measured binding energy of the exciton is 0.0129 eV, with the static permittivity taken from the literature, at 4.2 K, from the exciton's diamagnetic shift, on a single crystal (Luckert et al., Applied Physics Letters, 2010).", "The measured Debye temperature is 262 K, from the heat capacity (quoted by Toher et al., arXiv:1407.7789, 2014).", "The measured highest infrared-active phonon that isn't an LO mode is 257 cm⁻¹, by infrared spectroscopy (quoted by Syrbu et al., Fizika i Tekhnika Poluprovodnikov, 1997).", "A measured gap includes the effects of vibrations and of spin–orbit coupling, which usually narrow it, and an optical one is lower again by the exciton's binding. Where the gap is indirect, a value that isn't said to be direct or indirect may be the lowest direct gap.", "Measured: band gap 1.7 eV (chalcopyrite).", "Measured: band gap 1.68 eV (chalcopyrite).", "Measured: band gap 1.64 eV.", "Measured: band gap 1.7 eV (chalcopyrite, 298 K).", "Measured: band gap 1.68 eV (chalcopyrite, 300 K).", "Measured: band gap 1.67 eV (chalcopyrite).", "Measured: cohesive energy 3.456 eV per atom (heat of atomization).", "Measured: density 5.56 g/cm³ (chalcopyrite).", "Measured: formation enthalpy -316.6 kJ/mol, or -0.8203 eV/atom.", "Measured: formation enthalpy -316.6 kJ/mol.", "Measured: volume 21.76 Å³/atom (293 K, diffraction)."], "structure": {"cell": {"a": 5.608, "c": 11.099}, "sites": [["Cu", "4a", 0, 0, 0], ["Ga", "4b", 0, 0, 0.5], ["Se", "8d", 0.2464, 0.25, 0.125]], "relaxed_in": "r²SCAN", "before_relaxation": {"source": "a measured one from the Crystallography Open Database", "space_group": "I-42d", "cell": {"a": 5.619, "c": 11.026}, "sites": [["Cu", "4a", 0, 0, 0], ["Ga", "4b", 0, 0, 0.5], ["Se", "8d", 0.2506, 0.25, 0.125]]}}, "notes_on_the_results": {"notes": ["With a gap as narrow as this crystal's, r²SCAN can put the wrong valley lowest, as it does in Ge.", "Through its 4 Se, Cu shares corners with 4 Cu (Cu–Se–Cu 110°) and 8 Ga. Through its 4 Se, Ga shares corners with 8 Cu and 4 Ga (Ga–Se–Ga 108°).", "Learned potentials relaxed some other structures of this formula and put them higher, and DFT didn't calculate them. The nearest are in space groups I4_1/amd and P4/mmm, and are estimated to lie about 270 and 285 meV per atom higher.", "The relaxed crystal is itself among the listed phases, one from the Materials Project, and the Materials Project or the COD lists a sample in its space group.", "No moments survive from a start with parallel spins.", "The band gap is direct, at Γ."]}, "run_times": {"relaxation_and_ground_state": ["r²SCAN single point, 3 runs (8 atoms): from 16 s (75 k-points, spin-polarised) to 24 s (256 k-points) on 4 vCPUs (Intel Xeon), summing to 56 s.", "r²SCAN relaxation (8 atoms, 5×5×5 k-mesh, 5 steps): 35 s on 4 vCPUs (Intel Xeon).", "r²SCAN single point with band energies, 2 runs (8 atoms, 147 k-points): 11 s (bands at 3 k-points) and 34 s (bands at 90 k-points) on 4 vCPUs.", "Together these used 9.1 vCPU-minutes."]}}